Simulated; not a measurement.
{"formula": "Cu2HgSnS4", "space_group": "I-42m", "property": "dilute substitutional solute", "of": {"solute": "Zr"}, "method": {"name": "r²SCAN supercell, relaxed in a fixed cell and corrected for its strain", "program": "dft", "known_error": "In pure non-magnetic metals, plain r²SCAN missed 22 measured heats of solution by 0.13 eV on average and up to 0.5, 32 changes of volume by 0.6 Å³ and up to 3.8, with transition metals' the worst, and 18 bindings with a vacancy by 0.07 eV and up to 0.2, and all three heats at saturation were 0.3 to 0.7 eV too high; no compound was checked."}, "notes": ["One atom of Zr took the place of one of Sn or Hg or Cu or S in a supercell of 48 atoms that repeats every 10.4 Å, and the atoms were relaxed in the fixed cell. Each of four unlike sites was calculated.", "The values leave out spin–orbit coupling.", "The remaining notes are on the crystal's structure and ground state.", "r²SCAN puts Cu's and Ag's filled d levels too high, so such a compound's gap is typically 0.6 to 1.1 eV too narrow, and can close."], "caution": "Some of these results are doubtful; see the notes after them.", "structure": {"cell": {"a": 5.587, "c": 10.934}, "sites": [["Cu", "4d", 0, 0.5, 0.25], ["Hg", "2a", 0, 0, 0], ["Sn", "2b", 0, 0, 0.5], ["S", "8i", 0.2399, 0.2399, 0.3588]], "relaxed_in": "r²SCAN", "starting_structure": "a calculated one from the Materials Project"}, "values": {"replaces": "Sn", "heat_of_solution_from_its_element_eV": -3.52, "chemical_potential_of_the_replaced_atom_for_that_heat_from_its_element_eV": -0.51, "heat_of_solution_at_saturation_eV": 0.97, "change_of_volume_Å3_per_solute_atom": 0.0}, "ground_state": {"method": "r²SCAN", "program": "dft", "energy_above_hull_meV_per_atom": 6, "magnetic_order": "none"}, "notes_on_the_results": {"notes": ["Its heat of solution on Sn is −3.52 eV, counted from ω-Zr (space group P6/mmm, lower in r²SCAN than its usual form), so dissolving it gives off heat. That is for the growth of the host that favours the solute most, with a chemical potential, counted from the element at 0 K, of −0.51 eV for Sn, in equilibrium with elemental Hg, solid HgS from the Materials Project and solid SnS₂ from the Materials Project. The heat would be −1.96 eV on Hg, −0.98 eV on Cu and 0.43 eV on S, in the growth that favours each. At saturation the heat on Sn is 0.97 eV, with chemical potentials, counted from the elements at 0 K, of −4.49 eV for Zr and −0.51 eV for Sn, in equilibrium with elemental Hg, solid HgS from the Materials Project, solid SnS₂ from the Materials Project and solid ZrSnS₃ from the Materials Project. The higher the heat at saturation, the less dissolves.", "With the Zr on Sn, relaxing moves the nearest atoms: 4 S by 0.01 Å inwards. The Zr stays on the site, and as nearest neighbours has 4 S at 2.44 Å. By the cell's stress and the host's bulk modulus, each atom of Zr would hardly change the crystal's volume, by 0.0 Å³. The Zr has next to no moment.", "On Hg the Zr would change the volume by +6.5 Å³, and has 4 S at 2.33 to 2.50 Å. On S it would change the volume by +6.1 Å³, ends 1.49 Å off the site, and has 3 S at 2.39 to 2.79 Å, 1 Cu at 2.81 Å and 1 Hg at 2.83 Å.", "With the Zr on Cu, a check fails. It seems to shift the Fermi level of so small a supercell, which can make its energy far too high. That bears only on a much dearer site's figure.", "No site between the atoms was calculated. Each cell was relaxed again after the Zr had been pushed 0.3 Å off its place, so that no symmetry could hold it. That gained no more than 0.02 eV. A lower form may still have been missed. Zero-point motion and the entropy of vibrations are left out.", "Only the neutral solute was calculated. The host's bands only touch or overlap slightly, so the real crystal may have a gap, and a charged solute may then cost less."]}, "run_times": {"this_property": ["Choice of a supercell: 4 s on 16 vCPUs (AMD EPYC).", "r²SCAN single point (8 atoms, 1,050 k-points): 28 s on 16 vCPUs (AMD EPYC).", "r²SCAN single point, 10 runs: from 32 s (8 atoms, 1,050 k-points) to 3.9 min (48 atoms, 175 k-points) on 16 vCPUs (AMD EPYC), summing to 22 min.", "r²SCAN relaxation in a fixed cell, 12 runs (48 atoms, 3×3×3 k-mesh): from 60 s (4 steps) to 5.3 min (20 steps) on 16 vCPUs (AMD EPYC), summing to 25 min.", "Together these used 13 vCPU-hours.", "Its runs, timed or not, include those on the perfect crystal, but not any shared ones behind its elements' energies and its competing phases."]}}